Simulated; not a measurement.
{"formula": "Ba2GaSn2", "space_group": "Amm2", "property": "orbital make-up of the electronic states", "method": {"name": "r²SCAN, with Löwdin's projections of the states", "program": "our DFT code", "known_error": "In our tests on 61 crystals, our DFT code and VASP agreed within 0.05 eV on a centre and 1 point on a share nine times in ten, but another choice of orbitals often changes a share by 10 to 60% of itself, and typically moves a centre by 0.1 eV, or by 0.3 for an early metal's d and 0.7 for a metal's p."}, "notes": ["Our DFT code projects the states on free atoms' orbitals, made orthogonal by Löwdin's method, and our own script averages over energy, so counts and shares are approximate.", "A shell's centre is the mean energy of the middle 80% of its filled states, over all its element's atoms, and its marks are the means around their 10% and 90% points. Its count includes its share of the bonds, so a formally empty shell has one too.", "Energies are from the Fermi level, and states are counted down to −17 eV. A shell may have gaps between its marks, so its centre is a mean and needn't be a level. Weight in a distant band can pull a mark far out, and the centre too.", "Densities of states are of both spins, and are converged to about 5%, except beside narrow peaks and in dips. Those at the Fermi level are averaged over about 0.1 eV, so beside a steep edge they take in its tail.", "The rest of the states lies in shells that aren't named, such as most elements' outer s, or in no orbital, as between the atoms. Most metals' empty p shells aren't projected on, so their neighbours' counts and shares take in part of that weight.", "The empty d shell of Ba is projected on for the shares, and not for the counts.", "The d shell of Ba is wide enough to take in part of the neighbours' states, so its weight at the Fermi level can be too high.", "These states are calculated without spin–orbit coupling, which would split Ba 5p and Sn 5p."], "structure": {"cell": {"a": 5.058, "b": 4.384, "c": 15.554}, "sites": [["Ba", "2a", 0, 0, 0], ["Ba", "2a", 0, 0, 0.2376], ["Ga", "2b", 0.5, 0, 0.4252], ["Sn", "2b", 0.5, 0, 0.608], ["Sn", "2b", 0.5, 0, 0.8278]], "relaxed_in": "r²SCAN", "starting_structure": "a calculated one from the Alexandria database"}, "values": {"filled_shells": {"Ba 5p": {"electrons_per_atom": 6.0, "centre_eV": -13.89, "lower_mark_eV": -14.3, "upper_mark_eV": -13.6}, "Ga 4s": {"electrons_per_atom": 1.3, "centre_eV": -6.2, "lower_mark_eV": -8.6, "upper_mark_eV": -2.7}, "Ga 4p": {"electrons_per_atom": 2.5, "centre_eV": -2.48, "lower_mark_eV": -8.0, "upper_mark_eV": -0.4}, "Sn 5s": {"electrons_per_atom": 1.6, "centre_eV": -6.78, "lower_mark_eV": -8.5, "upper_mark_eV": -3.2}, "Sn 5p": {"electrons_per_atom": 3.3, "centre_eV": -1.59, "lower_mark_eV": -5.2, "upper_mark_eV": -0.4}}, "states_at_the_fermi_level_per_eV_per_atom": 0.43, "mean_states_per_eV_per_atom_in_ranges_from_the_fermi_level": {"−1.5 to 0 eV": 0.78, "−0.3 to 0 eV": 0.49, "0 to 0.3 eV": 0.44, "0 to 1.5 eV": 0.48}, "shares_at_the_fermi_level_percent": {"Sn 5p": 36, "Ba 5d": 33, "Ga 4p": 20, "Sn 5s": 5, "Ga 4s": 2, "the rest": 4}, "states_at_the_fermi_level_per_eV_per_atom_of_its_element": {"Ba 5d": 0.35, "Ga 4s": 0.044, "Ga 4p": 0.43, "Sn 5s": 0.05, "Sn 5p": 0.39}}, "ground_state": {"method": "r²SCAN", "program": "our DFT code", "energy_above_hull_meV_per_atom": 112, "magnetic_order": "none"}, "notes_on_the_results": {"notes": ["Within 1.5 eV of the Fermi level the density of states, per eV and atom and averaged over about 0.1 eV, is highest (1.23) at −1.10 eV. It stays above half of that from −1.68 to −0.28 eV, which reaches beyond those 1.5 eV. Within 1.5 eV of the Fermi level it is lowest (0.36) at the upper end of that range."]}, "run_times": {"this_property": ["Our DFT code, r²SCAN single point with density of states, 2 runs (5 atoms, 567 k-points, 3,328-point k-mesh for the density of states): 52 to 81 s each on 16 vCPUs (Intel Xeon).", "Of these, the runs added for the analysis of the shells (methods run: r²SCAN) used 22 vCPU-minutes.", "Of these, the runs added for the analysis of the Fermi level (methods run: r²SCAN) used 14 vCPU-minutes.", "A calculation may also rest on runs that weren't added for it."]}}